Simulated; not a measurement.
{"title": "Li dissolved in Mo₃Si", "series": ["Guests in Mo₃Si, between the sites", "Guests in Mo₃Si, on the Mo site", "Guests in Mo₃Si, on the Si site", "Li in silicides, between the sites", "Li in silicides, on a metal's site", "Li in silicides, on a non-metal's site"], "method": "Plane-wave PAW DFT in our DFT code, in a neutral periodic cell of the ideal crystal, of fixed size, at 0 K, with no zero-point energy or spin–orbit coupling. The learned potential PET-MAD-S 1.6 proposed starting structures, and gives none of the values. r²SCAN relaxed them with quicker settings: a 2×2×2 k-mesh, a smearing of 0.2 eV, coarser grids, larger cores for a host's late metals, and plane waves that fade out around 390 eV. r²SCAN's energies are single points at those structures, on a 5×5×5 mesh (interpolated from a coarser one) with that cutoff at 450 eV and a search for lower electronic and magnetic states, and are extrapolated from a smearing of 0.1 eV to none. PBEsol, RPBE and optB86b-vdW gave single points on the coarse mesh, with spin only where r²SCAN has moments and with those structures stretched to each one's own lattice, and take r²SCAN's correction for the mesh.", "definitions": "A solution energy is that of putting one guest atom in the crystal, and is positive where that costs energy. The guest comes from body-centred cubic Li. A removed host atom goes to a reservoir at either of two limits. Each is where the host meets that pure element (body-centred cubic Mo; diamond-cubic Si) or, if that comes first, where the other element's vacancies cost nothing. Each method has its own limits, which are named as in r²SCAN. These are outer bounds, which ignore antisites, the host's other compounds and any that the guest would form. A relaxation volume is by how much the defect would swell a free crystal, from the cell's pressure. The strain energy is roughly what that swelling would take off the solution energy, and hasn't been taken off. A route's highest saddle includes the making of any vacancy, and so is its activation energy in equilibrium, along its easiest direction. Routes and sites that aren't listed aren't compared, and may be lower.", "known_errors": "These solution energies haven't been checked against measurements. Interstitials' barriers in compounds haven't been checked against measurements. In compounds, activation energies were on average 51% off the measured ones, and 9 of 10 were too high. That misses our mark for the values. In tests, a final mesh 1.6 times as dense moved 9 solution energies by 0.03 eV on average (0.9% of their size, and 0.06 eV at most). Cells of twice the size moved 15 solution energies by 0.05 eV on average (1.4% of their size, and 0.19 eV at most). VASP in our DFT code's place moved 9 solution energies by 0.01 eV on average (0.3% of their size, and 0.03 eV at most).", "host": {"name": "Mo₃Si", "structure": "Cr₃Si type (A15)", "space_group": "Pm-3n (223)", "r²SCAN lattice constants, Å": [4.884, 4.884, 4.884], "r²SCAN bulk modulus, GPa": 264, "supercell": "128 sites, at least 13.81 Å from their images", "formation energy, eV per atom": {"r²SCAN": -0.33, "PBEsol": -0.37, "RPBE": -0.31, "optB86b-vdW": -0.31}, "r²SCAN mean Bader charges, e": {"Mo": 0.21, "Si": -0.62}, "r²SCAN chemical potentials, in eV from the pure elements'": {"Mo-rich": {"Mo": 0.0, "Si": -1.32}, "Si-rich": {"Mo": -0.44, "Si": 0.0}}}, "sites": {"on the Mo site": {"solution energy, eV": {"against pure Mo": {"r²SCAN": 1.21, "PBEsol": 1.24, "RPBE": 1.12, "optB86b-vdW": 1.14}, "Mo-rich": {"r²SCAN": 1.21, "PBEsol": 1.24, "RPBE": 1.12, "optB86b-vdW": 1.14}, "Si-rich": {"r²SCAN": 0.77, "PBEsol": 0.75, "RPBE": 0.71, "optB86b-vdW": 0.73}}, "agreement": "r²SCAN, PBEsol, RPBE and optB86b-vdW put its value against pure Mo from 1.12 to 1.24 eV, a spread of 10% of r²SCAN's value.", "in r²SCAN": {"guest's nearest atoms' distances, Å": {"Mo": [2.41, 2.41, 2.99, 2.99, 2.99, 2.99, 2.99, 2.99, 3.0, 3.0], "Si": [2.67, 2.67, 2.67, 2.68]}, "guest's Bader charge, e": 0.83, "guest's Bader volume, Å³": 2.8, "guest's moment, μB": 0.0, "relaxation volume, Å³": -2.2, "those distances in the perfect crystal, Å": {"Mo": [2.44, 2.44, 2.99, 2.99, 2.99, 2.99, 2.99, 2.99, 2.99, 2.99], "Si": [2.73, 2.73, 2.73, 2.73]}, "guest's distance from the site, Å": 0.0, "largest move of a host atom, Å": 0.06, "strain energy of the fixed cell, eV": 0.0, "atoms around the guest (x y z from it, Å)": "Mo 2.41 0.00 0.00; Mo -2.41 0.01 0.00; Si 1.20 -2.39 0.00; Si -1.19 0.00 2.39; Si 1.19 2.39 0.00; Si -1.19 0.01 -2.39; Mo -1.23 -2.43 1.22; Mo -1.23 -2.43 -1.22; Mo 1.23 -1.22 2.44; Mo 1.23 -1.22 -2.44; Mo 1.23 1.22 -2.44; Mo 1.23 1.23 2.44; Mo -1.23 2.44 1.22; Mo -1.23 2.44 -1.22"}}, "on the Si site": {"solution energy, eV": {"against pure Si": {"r²SCAN": 2.11, "PBEsol": 2.22, "RPBE": 1.96, "optB86b-vdW": 1.97}, "Mo-rich": {"r²SCAN": 0.79, "PBEsol": 0.74, "RPBE": 0.74, "optB86b-vdW": 0.75}, "Si-rich": {"r²SCAN": 2.11, "PBEsol": 2.22, "RPBE": 1.96, "optB86b-vdW": 1.97}}, "agreement": "r²SCAN, PBEsol, RPBE and optB86b-vdW put its value against pure Si from 1.96 to 2.22 eV, a spread of 12% of r²SCAN's value.", "in r²SCAN": {"guest's nearest atoms' distances, Å": {"Mo": [2.73, 2.73, 2.73, 2.73, 2.73, 2.73, 2.73, 2.73, 2.73, 2.73, 2.73, 2.73]}, "guest's Bader charge, e": 0.81, "guest's Bader volume, Å³": 2.7, "guest's moment, μB": 0.0, "relaxation volume, Å³": -0.3, "those distances in the perfect crystal, Å": {"Mo": [2.73, 2.73, 2.73, 2.73, 2.73, 2.73, 2.73, 2.73, 2.73, 2.73, 2.73, 2.73]}, "guest's distance from the site, Å": 0.0, "largest move of a host atom, Å": 0.01, "strain energy of the fixed cell, eV": 0.0, "atoms around the guest (x y z from it, Å)": "Mo -2.45 -1.22 0.00; Mo -2.45 1.22 0.00; Mo 2.45 1.22 0.00; Mo 2.45 -1.22 0.00; Mo -1.22 0.00 2.44; Mo 1.22 0.00 -2.44; Mo -1.22 0.00 -2.45; Mo 1.22 0.00 2.45; Mo 0.00 2.45 1.22; Mo 0.00 2.45 -1.22; Mo 0.00 -2.45 1.22; Mo 0.00 -2.45 -1.22"}}, "added, as an interstitial": {"solution energy, eV": {"r²SCAN": 5.22, "PBEsol": 5.17, "RPBE": 5.02, "optB86b-vdW": 5.02}, "agreement": "r²SCAN, PBEsol, RPBE and optB86b-vdW put it from 5.02 to 5.22 eV, a spread of 4% of r²SCAN's value.", "in r²SCAN": {"form": "The guest lies off the sites, 1.71 Å from the nearest.", "guest's nearest atoms' distances, Å": {"Mo": [2.09, 2.1, 2.1], "Si": [2.24, 2.26]}, "guest's Bader charge, e": 0.75, "guest's Bader volume, Å³": 2.2, "guest's moment, μB": 0.0, "relaxation volume, Å³": 11.2, "atoms around the guest (x y z from it, Å)": "Mo -1.48 -1.47 0.01; Mo 0.01 1.50 -1.47; Mo 1.48 0.02 1.48; Si 1.31 -1.28 -1.29; Si -1.29 1.31 1.31; Mo -1.21 -1.20 -2.41; Mo 1.22 -2.40 1.22; Mo -1.21 -1.20 2.43; Mo -2.41 1.24 -1.21; Mo 2.43 1.23 -1.21; Mo 1.22 2.44 1.23", "strain energy of the fixed cell, eV": 0.06}}}, "compared": {"Mo-rich": {"lowest of these sites": {"r²SCAN": "Si site", "PBEsol": "Si site", "RPBE": "Si site", "optB86b-vdW": "Si site"}, "each route's highest saddle over the guest on its lowest site, eV": {"as an interstitial": {"r²SCAN": 4.89, "PBEsol": 4.88, "RPBE": 4.7, "optB86b-vdW": 4.71}, "by Mo vacancies": {"r²SCAN": 4.92, "PBEsol": 5.06, "RPBE": 4.47, "optB86b-vdW": 4.66}}, "lowest of these routes": {"r²SCAN": "as an interstitial", "PBEsol": "as an interstitial", "RPBE": "by Mo vacancies", "optB86b-vdW": "by Mo vacancies"}}, "Si-rich": {"lowest of these sites": {"r²SCAN": "Mo site", "PBEsol": "Mo site", "RPBE": "Mo site", "optB86b-vdW": "Mo site"}, "each route's highest saddle over the guest on its lowest site, eV": {"as an interstitial": {"r²SCAN": 4.91, "PBEsol": 4.88, "RPBE": 4.73, "optB86b-vdW": 4.73}, "by Mo vacancies": {"r²SCAN": 4.06, "PBEsol": 4.06, "RPBE": 3.68, "optB86b-vdW": 3.86}}, "lowest of these routes": {"r²SCAN": "by Mo vacancies", "PBEsol": "by Mo vacancies", "RPBE": "by Mo vacancies", "optB86b-vdW": "by Mo vacancies"}}}, "run_times": ["r²SCAN relaxation of the perfect supercell, in our DFT code (128 atoms): 153 s on 16 vCPUs (Intel Xeon).", "r²SCAN single points at the full cutoff, on the fine mesh with a search for lower electronic states, and on the coarse mesh, in our DFT code, 5 runs (128 to 129 atoms): 40 to 48 s each on one H100.", "single points in PBEsol, RPBE, optB86b-vdW, in our DFT code, 4 runs (128 to 129 atoms): 12 to 23 s each on one H100.", "relaxations of a reference crystal or molecule in each functional, in our DFT code, 8 runs (1 to 8 atoms): 5 to 21 s each on 8 vCPUs (AMD EPYC, Intel Xeon).", "a search for single sites' forms with the learned potential PET-MAD-S 1.6, which only proposes structures, 2 runs (128 atoms): 110 to 123 s each on 4 vCPUs (AMD EPYC).", "r²SCAN relaxations of one site, in our DFT code, 2 runs (128 atoms): 143 to 218 s each on 8 vCPUs (AMD EPYC 9755, Intel Xeon Platinum 8488C).", "a search for forms and paths with the learned potential PET-MAD-S 1.6, which only proposes structures (129 atoms): 982 s on 8 vCPUs (Intel Xeon).", "a stretch of the search for the lowest path, which is many r²SCAN relaxations and elastic bands, in our DFT code (129 atoms): 79 s on one H100."]}